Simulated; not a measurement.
{"formula": "La4V5Si4O22", "space_group": "P-1", "property": "dielectric response", "method": {"name": "r²SCAN+U (U = 1 eV on V) finite displacements for the vibrations and the Born charges, by forces and Berry phases, and HSE06 perturbation theory for the electronic permittivity, at 0 K, in its magnetic order", "program": "dft", "known_error": "In our tests of this method on magnetic insulators in which HSE06 gave a value, most of them with a U, the electronic permittivity was typically 5% from the measured one (12 crystals, whose mean errors reached 10%), and the static one typically 7% (15, many measured at room temperature, whose mean errors reached 21%)."}, "notes": ["Perturbation theory here doesn't take r²SCAN with spin, so the electronic permittivity is HSE06's, on the same structure.", "The indices and the reflectance, at normal incidence, hold well below the gap and above the vibrations, and the polarisability is by Clausius and Mossotti's relation. A single permittivity is a mean over directions, and the single index and the reflectance follow from the mean electronic permittivity. The principal indices are listed lowest first, and the birefringence is their spread.", "Tensors have x along a and y in the plane of a and b, and a Born tensor is that of the atom at its site's listed position, with a row for each direction of the field. An element's sites are numbered in the structure's order.", "The listed frequencies are harmonic, at Γ and transverse, with each degenerate set given once. Stability away from Γ wasn't calculated.", "The remaining notes are on the crystal's structure and ground state.", "In our tests on oxides, the gap in r²SCAN with a U missed measured ones by 0.5 eV on average, and was about as often too wide as too narrow.", "r²SCAN+U can choose the wrong magnetic order, or give one to a crystal that really has none.", "With a U, an order of the d orbitals can distort a crystal far more than it really does."], "caution": "Some of these results are doubtful; see the notes after them.", "structure": {"cell": {"a": 5.643, "b": 7.293, "c": 11.143, "alpha": 80.27, "beta": 89.89, "gamma": 67.6}, "sites": [["La", "2i", 0.1386, 0.714, 0.2578], ["La", "2i", 0.4241, 0.1439, 0.2521], ["V", "1a", 0, 0, 0], ["V", "1b", 0, 0, 0.5], ["V", "1c", 0, 0.5, 0], ["V", "1d", 0.5, 0, 0], ["V", "1e", 0.5, 0.5, 0], ["Si", "2i", 0.2024, 0.5918, 0.7306], ["Si", "2i", 0.3621, 0.2771, 0.5431], ["O", "2i", 0.0127, 0.4487, 0.1837], ["O", "2i", 0.0777, 0.8202, 0.6593], ["O", "2i", 0.1503, 0.6991, 0.0139], ["O", "2i", 0.1991, 0.1334, 0.5808], ["O", "2i", 0.2363, 0.0431, 0.8705], ["O", "2i", 0.2629, 0.4317, 0.6392], ["O", "2i", 0.2752, 0.9577, 0.1279], ["O", "2i", 0.3169, 0.3805, 0.4032], ["O", "2i", 0.3358, 0.8541, 0.4117], ["O", "2i", 0.361, 0.2879, 0.0197], ["O", "2i", 0.4627, 0.5489, 0.8105]], "relaxed_in": "r²SCAN+U (U = 1 eV on V)", "starting_structure": "a calculated one from the Materials Project"}, "values": {"static_permittivity": 21.1, "electronic_permittivity": 4.65, "ionic_permittivity": 16.5, "refractive_index": 2.16, "principal_refractive_indices": [1.96, 2.202, 2.295], "birefringence": 0.335, "reflectance_below_the_gap": 0.134, "electronic_polarisability_Å3_per_formula_unit": 54.6, "static_permittivity_tensor": [[33.1, 0.9, 0.1], [0.9, 17.3, 1.1], [0.1, 1.1, 13.0]], "electronic_permittivity_tensor": [[5.24, 0.11, 0.02], [0.11, 4.88, 0], [0.02, 0, 3.84]], "born_charges_e": [{"site": "La1", "mean": 4.29, "tensor": [[3.89, 0.01, 0.11], [-0.04, 4.51, -0.24], [0.04, -0.46, 4.46]]}, {"site": "La2", "mean": 4.16, "tensor": [[3.92, 0.01, 0.04], [0.07, 4.1, 0.47], [0, 0.58, 4.45]]}, {"site": "V1", "mean": 1.6, "tensor": [[-2.66, 0.58, 0.21], [-0.1, 5.3, -0.71], [0.05, -0.14, 2.17]]}, {"site": "V2", "mean": 3.76, "tensor": [[3.53, 0.36, 0.23], [0.34, 2.98, -0.41], [0.25, -0.26, 4.77]]}, {"site": "V3", "mean": 2.45, "tensor": [[1.35, 0.72, 0.38], [0.37, 2.75, 0.09], [0.31, 0.04, 3.24]]}, {"site": "V4", "mean": 7.85, "tensor": [[12.46, 0.39, 0.54], [-0.03, 7.8, 2.32], [0.03, 0.35, 3.29]]}, {"site": "V5", "mean": 3.45, "tensor": [[5.86, -0.18, 0.41], [-0.75, 2.01, 0.95], [-0.38, -0.07, 2.49]]}, {"site": "Si1", "mean": 3.57, "tensor": [[3.57, 0, 0.05], [0, 3.63, 0.11], [0, -0.31, 3.52]]}, {"site": "Si2", "mean": 3.55, "tensor": [[3.46, 0.02, 0], [0.03, 3.12, 0.08], [0.05, -0.06, 4.08]]}, {"site": "O1", "mean": -2.19, "tensor": [[-2.06, -0.1, 0.22], [-0.09, -2.03, 0.08], [0.33, 0.06, -2.47]]}, {"site": "O2", "mean": -2.19, "tensor": [[-1.7, -0.05, 0.02], [0.03, -2.16, 0.94], [-0.03, 1.0, -2.71]]}, {"site": "O3", "mean": -2.42, "tensor": [[-2.29, -1.08, -0.22], [-0.12, -3.73, 0.5], [0, -0.13, -1.24]]}, {"site": "O4", "mean": -2.22, "tensor": [[-2.65, -0.55, -0.09], [-0.63, -1.88, -0.12], [-0.14, -0.11, -2.14]]}, {"site": "O5", "mean": -2.58, "tensor": [[-3.44, 0.56, 1.02], [0.49, -1.83, 0.11], [-0.22, -0.01, -2.47]]}, {"site": "O6", "mean": -2.14, "tensor": [[-1.57, -0.03, 0.04], [-0.01, -2.63, -1.12], [0.07, -0.97, -2.22]]}, {"site": "O7", "mean": -2.65, "tensor": [[-3.47, -0.67, -1.2], [-0.58, -2.02, -0.1], [0.16, -0.03, -2.47]]}, {"site": "O8", "mean": -2.21, "tensor": [[-1.35, -0.02, 0], [-0.01, -2.16, 0.21], [-0.01, 0.34, -3.13]]}, {"site": "O9", "mean": -2.14, "tensor": [[-2.52, 0.36, -0.18], [0.36, -1.78, -0.1], [-0.12, -0.1, -2.11]]}, {"site": "O10", "mean": -2.38, "tensor": [[-1.9, 0.49, -0.49], [0.47, -3.85, -2.0], [0.06, 0.13, -1.38]]}, {"site": "O11", "mean": -2.01, "tensor": [[-2.17, 0.11, -0.23], [0.1, -1.71, 0.05], [-0.32, 0.1, -2.14]]}], "infrared_active_frequencies_cm-1": [72, 88, 95, 108, 119, 130, 145, 154, 158, 171, 180, 187, 192, 220, 223, 231, 243, 249, 252, 271, 284, 291, 293, 298, 312, 315, 324, 340, 353, 357, 370, 378, 396, 399, 405, 413, 448, 459, 471, 482, 487, 496, 512, 517, 530, 536, 548, 583, 608, 665, 846, 875, 911, 935, 992, 1042, 1141], "permittivity_that_each_adds": [0.09, 0.15, 3.6, 0.26, 0.1, 0.37, 1.24, 0.06, 0.21, 1.42, 0.51, 0.16, 0.1, 0.32, 0.27, 0.22, 0.31, 0.4, 0.53, 0.08, 0.47, 0.33, 0.16, 0.35, 0.11, 0.06, 0.1, 0.49, 0.4, 0.27, 0.45, 0.1, 0.17, 0.23, 0.57, 0.33, 0.01, 0.0, 0.09, 0.02, 0.09, 0.18, 0.33, 0.05, 0.0, 0.07, 0.05, 0.1, 0.06, 0.0, 0.08, 0.09, 0.07, 0.07, 0.04, 0.08, 0.07], "other_optical_frequencies_cm-1": [53, 88, 92, 113, 122, 133, 149, 169, 179, 183, 186, 197, 228, 230, 261, 297, 307, 325, 330, 338, 349, 351, 367, 388, 390, 400, 427, 467, 476, 501, 510, 517, 533, 542, 547, 580, 603, 672, 860, 882, 934, 948, 1007, 1052, 1134], "highest_polar_longitudinal_frequency_cm-1": 1179}, "ground_state": {"method": "r²SCAN+U", "program": "dft", "energy_above_hull_meV_per_atom": 0, "magnetic_order": "ferromagnetic", "kind_of_order_is_decided_in_this_method": false}, "notes_on_the_results": {"notes": ["For one entry of the Born tensor of the site V4, r²SCAN+U gives 12.46 e and HSE06 gives 9.64 e. So large a difference is rare in our runs, and either calculation's Born charges may be far off, as may any figure that rests on them.", "Of the 16.5 that the ions add to the mean permittivity, 3.60 comes from the vibration at 95 cm⁻¹ (kinetic energy 53% La, 30% O and 12% V) and 1.42 from that at 171 cm⁻¹ (53% V and 42% O). The lowest vibration that adds 0.1 or more is at 88 cm⁻¹ (37% La, 33% O and 25% V), and adds 0.15. The polar vibrations' mean frequency, weighted by what each adds and taken over inverse squares, is 154 cm⁻¹.", "The lowest optical vibration's kinetic energy is 75% La and 23% O, and the highest one's 81% O and 18% Si.", "Where the gap without exact exchange is narrow or closed, as it is here, HSE06's electronic permittivity can be far off.", "Whether it has a gap depends on its magnetic state, since it is a metal in at least one other that was tried.", "The structure's symmetry forbids piezoelectricity.", "A comparison in PBEsol, with a U of 2.4 eV on V, on the crystal relaxed again, gave no result. One of its runs stopped before its end. That relaxation, and any run in PBEsol with phonons or Berry phases, count in this record's times, but not in its values.", "The remaining notes are on the crystal's structure and ground state.", "The crystal's relaxation began in space group C2/m with 35 atoms in the primitive cell, and didn't keep that symmetry.", "The magnetic order is undecided, since the lowest states are too close to rank with confidence."]}, "run_times": {"this_property": ["r²SCAN+U finite-difference Γ-point phonons with their ground state (35 atoms, 105 k-points, spin-polarised): 4.4 h on 16 vCPUs (Intel Xeon).", "r²SCAN+U single point with Berry-phase polarisation, 106 runs (35 atoms, 140 k-points, spin-polarised): 2.4 to 8.8 min each on 16 vCPUs (Intel Xeon), summing to 8.9 h.", "HSE06 single point (35 atoms, 24 k-points, spin-polarised): 36 min on 16 vCPUs (AMD EPYC).", "HSE06 DFPT permittivity and Born charges with their ground state (35 atoms, 24 k-points, further k-points of its own for the field's response, spin-polarised): 28 min on 32 vCPUs (Intel Xeon).", "PBEsol+U single point, 4 runs (35 atoms, spin-polarised): from 16 s (24 k-points) to 58 s (105 k-points) on 16 vCPUs (AMD EPYC), summing to 2.3 min.", "PBEsol+U search for the lowest filling of the orbitals (35 atoms, 6 k-points, spin-polarised, light settings): 5.2 min on 4 vCPUs (AMD EPYC).", "PBEsol+U relaxation (35 atoms, 48 k-points, spin-polarised, 9 steps): 2.9 min on 16 vCPUs (AMD EPYC).", "PBEsol+U single point with band energies, 3 runs (35 atoms, 105 k-points, spin-polarised): from 46 s (bands at 15 k-points) to 1.7 min (bands at 195 k-points) on 16 vCPUs (AMD EPYC), summing to 3.8 min.", "PBEsol+U DFPT Γ-point phonons, permittivity and Born charges with their ground state, unfinished (35 atoms, 105 k-points, spin-polarised): 3.3 h on 32 vCPUs (Intel Xeon).", "Together these used 347 vCPU-hours."]}}